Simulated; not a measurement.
{"formula": "Li5TaO5", "space_group": "C2/c", "property": "band gap under pressure", "method": {"name": "r²SCAN, from cells of slightly less and more volume with the shape and atoms relaxed, at 0 K", "program": "dft", "known_error": "In our tests of r²SCAN on nine mostly stiff crystals without moments, the gap's dE/d ln V was on average 1.0 eV from the measured one and its dE/dP 7 meV per GPa, though a soft crystal's error per GPa can be many times that."}, "notes": ["The slopes leave out spin–orbit coupling, which can change them.", "The remaining notes are on the crystal's structure and ground state.", "In a wide-gap oxide of Ti, V, Nb, Ta, Mo or W, the gap in r²SCAN is typically 0 to 15% below the measured edge of absorption, by our tests."], "caution": "The crystal's structure or ground state is in some doubt; see the notes after the results.", "structure": {"cell": {"a": 5.664, "b": 9.209, "c": 8.971, "beta": 104.5}, "sites": [["Li", "4e", 0, 0.1703, 0.25], ["Li", "8f", 0.1243, 0.3256, 0.0601], ["Li", "8f", 0.1583, 0.1148, 0.5415], ["Ta", "4e", 0, 0.5875, 0.25], ["O", "4e", 0, 0.3855, 0.25], ["O", "8f", 0.1586, 0.3312, 0.6061], ["O", "8f", 0.1871, 0.1127, 0.0883]], "relaxed_in": "r²SCAN", "starting_structure": "a calculated one from the Materials Project"}, "values": {"gap_slope_with_pressure_meV_per_GPa": 17.6, "gap_slope_with_log_volume_eV": -1.44, "least_direct_gap_slope_with_log_volume_eV": -1.38, "hydrostatic_bulk_modulus_GPa": 81.8}, "ground_state": {"method": "r²SCAN", "program": "dft", "energy_above_hull_meV_per_atom": 42, "band_gap_eV": 4.42, "band_gap_with_spin_orbit_eV": 4.42, "magnetic_order": "none"}, "notes_on_the_results": {"notes": ["With 2% less and more volume (steps of 0.02 in ln V), and the shape and atoms relaxed, the pressure changes by +1.71 and −1.56 GPa, which is a bulk modulus of 81.8 GPa. Each 1% of volume changes a by 0.25%, b by 0.40% and c by 0.34%, and the angles too.", "The r²SCAN gap changes by +27 meV when squeezed and by −30 meV when stretched, so dE/d ln V is −1.44 eV and dE/dP is 17.6 meV per GPa.", "The least direct gap changes by +25 meV when squeezed and by −30 meV when stretched, so its dE/d ln V is −1.38 eV and its dE/dP is 16.9 meV per GPa.", "The remaining notes are on the crystal's structure and ground state.", "Another structure of this formula, one from the Materials Project in space group C2/m, lies 38 meV per atom below the crystal."]}, "run_times": {"this_property": ["r²SCAN relaxation in a fixed cell, 7 runs (22 atoms, 196 k-points): from 10 s (1 step) to 23 s (5 steps) on 16 vCPUs (AMD EPYC), summing to 1.9 min.", "r²SCAN single point with band energies, 3 runs (22 atoms, 45 k-points, bands at 55 k-points): 7 s each on 16 vCPUs (AMD EPYC), summing to 21 s.", "Together these used 37 vCPU-minutes."]}}